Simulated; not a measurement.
{"material": "amorphous Ga₄₂Ge₃₀W₂₀In₈ oxide", "nominal_atomic_percent": {"Ga": 14.24, "Ge": 10.17, "In": 2.71, "O": 66.1, "W": 6.78}, "how_its_cells_were_made": "The learned potential PET-MAD-S 1.6 cooled 6 melts of about 102 atoms (starting temperature 3200 to 3600 K) at 70 to 79 K/ps, with its pressure corrected to DFT's, to 45% of their starting temperature, and then to 300 K in a few ps. VASP, in r²SCAN+rVV10 without spin, then relaxed each glass's atoms and volume at 0 K. Springs kept the hot anions from pairing. So fast a quench leaves more disorder than a real glass has, and the composition may really crystallise or unmix.", "cells": 5, "density": {"method": "The volume that VASP's r²SCAN+rVV10 gave after the learned potential's quench.", "known_error": "It was 4% from the measured density (root mean square) in 45 oxide glasses and dense films.", "g_per_cm3": 4.92}, "thermal_conductivity": {"method": "Calculated by the harmonic theory of Allen and Feldman, in r²SCAN+rVV10 without spin, by our plane-wave PAW DFT code. That relaxed each cell's atoms again at its volume, to 0.003 eV/Å, and found its force constants by perturbation theory, at 500 eV and Γ. They were interpolated to 4×4×4 wavevectors, with the long-ranged forces of the Born charges. A mode's diffusivity sums its couplings to the others by the heat flux, and we gave that sum's delta function a Gaussian's standard deviation of 1 to 1.1 meV, which is four spacings of the lower half of the modes. The modes have Bose–Einstein statistics, and the structure is frozen at every temperature. Anharmonicity, the long free paths of sound waves, any electrons' heat and a film's interfaces are left out.", "known_error": "It usually reads low, and it failed its check on films. For about 55 bulk oxide glasses at room temperature, it gave a median 0.8 of the measured value, and 0.65 to 1.1 for eight in ten. About a quarter of those were measured as diffusivities, which we multiplied by our own heat capacities. For 19 oxide and nitride films the median was 0.8 too, but that range was 0.5 to 1.6, and it predicted the changes between one laboratory's films no better than assuming none. In–Zn and In–Ga–Zn oxides read 0.45 to 0.75, and no oxide of Hf or Zr could be checked. Other temperatures are nearly unchecked, and the cold values can be much lower still, as Si₃N₄'s was at 100 K.", "numerical_tests": "In tests on three to fourteen oxide cells each, other k-points, a higher cutoff or HSE06 moved the value at 300 K by under 2%. Twice the atoms moved Al₂O₃'s by 2%, and SiO₂'s by −1 ± 8%. VASP's force constants, with our own sum, agreed within 3% in two cells.", "cautions": ["Some of these results are doubtful; see the notes after them."], "at_300_k_w_per_m_k": 0.544, "its_standard_error_over_the_cells": 0.03, "by_cell_at_300_k_w_per_m_k": {"1": 0.643, "2": 0.522, "3": 0.534, "4": 0.492, "5": 0.527}, "thermal_diffusivity_at_300_k_mm2_per_s": 0.265, "by_temperature_w_per_m_k": {"100 K": 0.329, "150 K": 0.418, "200 K": 0.475, "250 K": 0.514, "300 K": 0.544, "400 K": 0.582, "500 K": 0.605, "600 K": 0.619}, "notes_on_the_results": {"cautions": ["In cell 2, some interpolated modes away from Γ are imaginary, and are left out."]}}, "minimum_thermal_conductivity": {"method": "Cahill and Pohl's formula, for comparison, with the speeds of sound from Voigt's averages of VASP's r²SCAN+rVV10 elastic constants. For those a learned potential proposed how the ions follow a strain.", "known_error": "For about 75 oxides and nitrides, the value at 300 K was a median 1.0 times the measured one, and 0.7 to 1.6 for eight in ten. Such cells' Young's moduli average about a fifth under the measured ones, so the speeds are probably a tenth low.", "longitudinal_and_transverse_speeds_km_per_s": [4.0, 2.14], "at_300_k_w_per_m_k": 0.72, "at_high_temperature_w_per_m_k": 0.77}, "thermodynamics": {"method": "Our harmonic sums over the same r²SCAN+rVV10 modes of our DFT code, at constant volume.", "known_error": "They weren't checked against measurements. They leave out anharmonicity, expansion, the glass transition and the configurational entropy.", "heat_capacity_j_per_g_k": {"100 K": 0.187, "150 K": 0.268, "200 K": 0.33, "250 K": 0.379, "300 K": 0.416, "400 K": 0.467, "500 K": 0.498, "600 K": 0.518}, "vibrational_entropy_at_300_k_j_per_k_and_mole_of_atoms": 20.4, "zero_point_energy_mev_per_atom": 74.1}, "vibrations": {"method": "Our sums over the same harmonic r²SCAN+rVV10 modes and Allen–Feldman diffusivities of our DFT code, with the cells pooled. A participation ratio is 1 where all atoms share a mode's energy equally.", "known_error": "They weren't checked against measurements. In four cells of various glasses, VASP's wavenumbers agreed within about 5 cm⁻¹ (root mean square). So small a cell describes the lowest band poorly, and overstates a localised mode's participation ratio.", "columns": ["per cent of the modes", "their mean diffusivity in mm²/s", "per cent of the conductivity at 300 K", "their mean participation ratio at Γ", "per cent of the infrared intensity at Γ, by the Born charges of every cell"], "by_wavenumber_per_cm": {"0 to 100": [11.4, 0.486, 28.6, 0.29, 0.7], "100 to 200": [18.2, 0.34, 30.9, 0.39, 3.8], "200 to 300": [16.7, 0.257, 19.9, 0.4, 8.1], "300 to 400": [12.5, 0.169, 8.9, 0.3, 8.4], "400 to 500": [9.1, 0.098, 3.2, 0.15, 9.5], "500 to 600": [8.6, 0.119, 3.1, 0.15, 13.8], "600 to 700": [4.2, 0.103, 1.1, 0.08, 10.4], "700 to 800": [6.0, 0.132, 1.5, 0.11, 18.9], "800 to 900": [7.5, 0.186, 2.1, 0.15, 18.5], "900 to 1000": [4.6, 0.125, 0.7, 0.08, 7.1], "1000 to 1100": [1.1, 0.011, 0.0, 0.03, 0.8]}}, "dielectric_response": {"method": "Perturbation theory in r²SCAN+rVV10 by our DFT code, on a shifted 2×2×2 mesh, with the ions' part from the harmonic modes at Γ. One soft mode can dominate that part in a cell, so these are medians over every cell.", "known_error": "These weren't themselves checked against measurements. In 356 oxide cells both constants were a median 2% above those of a method in VASP, whose static constant erred by about 25% against measured oxides. That one was 1.6 to 1.8 times too high for five of nine films with much La or Zr, and only 0.4 to 0.6 of the four highest measured constants, those of Nb₂O₅, SrTa₂O₆, LaLuO₃ and a bismuth borate.", "electronic_dielectric_constant": 3.15, "static_dielectric_constant": 8.88, "mean_born_charges_e": {"Ga": 3.09, "Ge": 3.38, "In": 3.34, "O": -1.79, "W": 4.63}}, "notes_on_the_results": {"remarks": ["One melt gave no relaxation. The relaxation stalled."]}, "run_times": ["r²SCAN+rVV10 relaxation, perturbation theory with a field and Allen–Feldman sums in our DFT code, 5 runs (101 to 103 atoms): 634 to 775 s each on 16 vCPUs (AMD EPYC)."]}